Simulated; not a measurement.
{"formula": "GeSe", "space_group": "Pnma", "property": "point defect", "of": {"defect": "As on Se's site"}, "method": {"name": "HSE06 supercell at one k-point, with the atoms relaxed from where r²SCAN+rVV10 left them after a search in PBEsol, and corrected for its size, with r²SCAN+rVV10's changes of energy in a larger supercell of 96 atoms", "program": "VASP 6.6.1, with our DFT code for the band gap and the permittivities, and pydefect 0.10.1 for the correction", "known_error": "Only two deep acceptors' levels were checked, which were 0.06 and 0.13 eV deeper than measured; those tests had no larger supercell and no relaxation in the hybrid."}, "notes": ["Charges from +1 to −1 were calculated, in a supercell of 48 atoms whose images lie 9.9 Å apart. There, at one mean-value k-point, away from Γ, VASP relaxed 16 defect structures with PBEsol, and then, with r²SCAN+rVV10, the best at each charge that the defect held. A relaxation stops, often at its first step in the second functional, once it is predicted to gain under 4 meV more in the first or 8 meV in the second, and that gain is counted. One that runs out of steps may have up to 50 meV left. The size correction (after Kumagai and Oba) uses a static permittivity of 17 to 22 by axis.", "Only the nearest neighbours are listed, so longer bonds may be left out.", "The remaining notes are on the crystal's structure and ground state.", "A real form can lie above another if it is made at high pressure or temperature. DFT can also misrank two forms, as r²SCAN puts rutile above anatase, and hcp Co above bcc."], "caution": "Some of these results are doubtful; see the notes after them.", "values": {"host_band_gap_eV": 1.36, "stable_charges": [0, -1], "transition_levels": [{"charges": "0/-1", "above_valence_band_eV": null, "below_conduction_band_eV": null}]}, "structure": {"cell": {"a": 10.957, "b": 3.798, "c": 4.547}, "sites": [["Ge", "4c", 0.1242, 0.25, 0.1164], ["Se", "4c", 0.3518, 0.25, 0.9896]], "relaxed_in": "r²SCAN+rVV10", "starting_structure": "a measured one from the Crystallography Open Database"}, "ground_state": {"method": "r²SCAN+rVV10", "program": "our DFT code", "energy_above_hull_meV_per_atom": 29, "magnetic_order": "none"}, "notes_on_the_results": {"notes": ["VASP then relaxed the perfect cell and three of the defect's structures in HSE06, on the same lattice but without dispersion forces. The perfect cell's atoms moved by up to 0.02 Å, which gained 0.01 eV, and the defect's structures were given the same moves beforehand. The valence-band top is the perfect cell's highest level, moved by r²SCAN's step from its k-point to the true top, and the gap of 1.4 eV is HSE06's by our DFT code.", "A carrier is widely spread in the hybrid. In so small a cell its exchange with itself and the size correction then make its level too deep, so that isn't settled. In our tests such acceptors came out 0.15 to 0.35 eV deeper than measured.", "With r²SCAN+rVV10, VASP also relaxed the states that are stable or nearly so in a larger supercell, of 96 atoms whose images lie 14.2 Å apart, and corrected them likewise. That changed their energies by +0.14 eV at +1, +0.05 eV at 0 and −0.01 eV at −1. HSE06 wasn't run in that cell, and its energies at those charges are given the same changes.", "As the Fermi level rises through the gap, the defect's charge goes from 0 to −1. (0/−1) isn't settled, and came out 0.18 eV above the valence-band top and 1.17 eV below the conduction-band bottom. No positive state was found to be stable in the gap (though the crossing (+1/0) lies only 0.08 eV inside the valence band).", "Counting from the valence-band top, the study from r²SCAN+rVV10's energies, in the same gap, has (0/−1) at 0.05 eV.", "At a charge of −1, it has 3 Ge at 2.49 to 2.52 Å, where Se had 3 Ge at 2.55 Å. At a charge of 0, with one unpaired electron and 31% of the atoms' spin on one As and one Ge, it has 3 Ge at 2.49 to 2.52 Å, where Se had 3 Ge at 2.55 Å.", "At a charge of +1 it can rearrange, but the best such structure that was found misses being stable by 0.08 eV where it comes nearest: it has 1 Se at 2.48 Å and 3 Ge at 2.54 to 2.59 Å, where Se had 3 Ge at 2.55 Å, and lies 0.7 Å off the site, and one Ge atom has moved 0.9 Å off its site.", "The defect's own relaxation in HSE06 gained 0.06 eV at +1, 0.02 eV at 0 and 0.02 eV at −1. At a charge of 0 a carrier has a wide orbital, which in so small a cell gains up to 0.12 eV too much by exchange with itself, so it may be bound that much less.", "The following capture's numbers are only for information, and aren't settled, since its level isn't. At a charge of 0 the defect can capture an electron from the conduction-band bottom, which frees 1.17 eV. The atoms then move, by 4.6 amu^½ Å in mass-weighted distance, and give 0.15 eV to phonons, so the emission peaks at 1.02 eV. Of that relaxation, 0.05 eV is the correction for the cell's size, mostly for the ions' polarisation beyond it. The motion and its forces are only those within the cell. By the forces that set off that motion, the phonons' mean energy is 17 meV, and so the Huang–Rhys factor is 9.3. That makes the band 0.12 eV wide at half its height in the cold, and 0.21 eV at 300 K. The two states' parabolas cross 1.7 eV up, which is the classical barrier to capture without light. Any error in HSE06's gap passes into these energies.", "The remaining notes are on the crystal's structure and ground state.", "The crystal lies 29 meV per atom above another structure of this formula, one from Alexandria in space group R-3m.", "At its size, the gap in r²SCAN+rVV10 is typically 20 to 40% too narrow, by our tests, and can be under half the real one."]}, "run_times": {"this_property": ["Our DFT code, r²SCAN single point, 2 runs (8 atoms): 8 s (60 k-points) and 13 s (210 k-points) on 4 vCPUs (AMD EPYC).", "Our DFT code, r²SCAN single point with band energies, 3 runs (8 atoms): from 5 s (120 k-points, bands at 4 k-points) to 14 s (60 k-points, bands at 84 k-points) on 4 vCPUs (AMD EPYC), summing to 28 s.", "Our DFT code, HSE06 single point with band energies (8 atoms, 108 k-points, bands at 6 k-points): 1.9 min on 16 vCPUs (AMD EPYC).", "Our DFT code, r²SCAN DFPT Γ-point phonons, permittivity and Born charges with their ground state (8 atoms, 120 k-points, 576-point k-mesh for the density and further k-points of its own for the field's response): 93 s on 16 vCPUs (AMD EPYC).", "pydefect, finite-size charge corrections, 20 runs: 2 to 3 s each on 4 vCPUs, summing to 42 s.", "Its runs, timed or not, include those on the perfect crystal, and the semilocal search for the defect's structures."]}}